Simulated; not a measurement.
{"formula": "LaHfSb", "space_group": "I4/mmm", "property": "orbital make-up of the electronic states", "method": {"name": "r²SCAN+rVV10, with Löwdin's projections of the states", "program": "our DFT code", "known_error": "In our tests on 61 crystals, our DFT code and VASP agreed within 0.05 eV on a centre and 1 point on a share nine times in ten, but another choice of orbitals often changes a share by 10 to 60% of itself, and typically moves a centre by 0.1 eV, or by 0.3 for an early metal's d and 0.7 for a metal's p."}, "notes": ["Our DFT code projects the states on free atoms' orbitals, made orthogonal by Löwdin's method, and our own script averages over energy, so counts and shares are approximate.", "A shell's centre is the mean energy of the middle 80% of its filled states, over all its element's atoms, and its marks are the means around their 10% and 90% points. Its count includes its share of the bonds, so a formally empty shell has one too.", "Energies are from the Fermi level, and states are counted down to −12 eV, or −17 for La 5d, Hf 5d, Sb 5s and Sb 5p. A shell may have gaps between its marks, so its centre is a mean and needn't be a level. Weight in a distant band can pull a mark far out, and the centre too.", "Densities of states are of both spins, and are converged to about 5%, except beside narrow peaks and in dips. Those at the Fermi level are averaged over about 0.1 eV, so beside a steep edge they take in its tail.", "The rest of the states lies in shells that aren't named, such as most elements' outer s, or in no orbital, as between the atoms. Most metals' empty p shells aren't projected on, so their neighbours' counts and shares take in part of that weight.", "The d shell of La is wide enough to take in part of the neighbours' states, so its weight in the filled states and at the Fermi level can be too high.", "The f shell of La is empty in the free atom, so its count is mixed in from other states, and its weight in the filled states and at the Fermi level depends much on the projection.", "These states are calculated without spin–orbit coupling, which would split Hf 5d and Sb 5p.", "The remaining notes are on the crystal's structure and ground state.", "r²SCAN+rVV10 can give a metal moments that are too large, or that the real one lacks, and can choose the wrong order."], "caution": "The crystal's structure or ground state is in some doubt; see the notes after the results.", "structure": {"cell": {"a": 4.344, "c": 17.514}, "sites": [["La", "4e", 0, 0, 0.178], ["Hf", "4c", 0, 0.5, 0], ["Sb", "4e", 0, 0, 0.3806]], "relaxed_in": "r²SCAN+rVV10", "starting_structure": "a calculated one from the Alexandria database"}, "values": {"filled_shells": {"La 5d": {"electrons_per_atom": 2.3, "centre_eV": -1.89, "lower_mark_eV": null, "upper_mark_eV": -0.3}, "La 4f": {"electrons_per_atom": 0.1, "centre_eV": -1.64, "lower_mark_eV": -4.5, "upper_mark_eV": -0.2}, "Hf 5d": {"electrons_per_atom": 3.1, "centre_eV": -1.55, "lower_mark_eV": -5.1, "upper_mark_eV": -0.2}, "Sb 5s": {"electrons_per_atom": 1.4, "centre_eV": -9.84, "lower_mark_eV": -10.4, "upper_mark_eV": -8.3}, "Sb 5p": {"electrons_per_atom": 3.5, "centre_eV": -3.17, "lower_mark_eV": -4.6, "upper_mark_eV": -1.9}}, "states_at_the_fermi_level_per_eV_per_atom": 0.76, "mean_states_per_eV_per_atom_in_ranges_from_the_fermi_level": {"−1.5 to 0 eV": 0.77, "−0.3 to 0 eV": 0.94, "0 to 0.3 eV": 0.76, "0 to 1.5 eV": 0.77}, "shares_at_the_fermi_level_percent": {"Hf 5d": 49, "La 5d": 34, "Sb 5p": 3, "La 4f": 3, "the rest": 11}, "states_at_the_fermi_level_per_eV_per_atom_of_its_element": {"La 5d": 0.76, "La 4f": 0.059, "Hf 5d": 1.11, "Sb 5s": 0.008, "Sb 5p": 0.078}}, "ground_state": {"method": "r²SCAN+rVV10", "program": "our DFT code", "energy_above_hull_meV_per_atom": 171, "magnetic_order": "antiferromagnetic", "kind_of_order_is_decided_in_this_method": false}, "notes_on_the_results": {"notes": ["Part of La 5d lies far down, among the s bands, which pull its lower mark down to −6.1 eV, so that isn't given as a value.", "Within 1.5 eV of the Fermi level the density of states, per eV and atom and averaged over about 0.1 eV, is highest (1.24) at −0.60 eV. It stays above half of that from −0.88 to +0.72 eV. Within 1.5 eV of the Fermi level it is lowest (0.31) at −1.35 eV.", "The remaining notes are on the crystal's structure and ground state.", "The magnetic order is undecided, since the lowest states are too close to rank with confidence."]}, "run_times": {"this_property": ["Our DFT code, r²SCAN+rVV10 single point with density of states (12 atoms, 192 k-points, 900-point k-mesh for the density of states, spin-polarised): 52 s on 16 vCPUs (Intel Xeon)."]}}